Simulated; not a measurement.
{"formula": "Li3BiS3", "space_group": "R-3", "property": "refractive index and optical absorption", "method": {"name": "r²SCAN with spin–orbit coupling, by independent particles, with the shift that would give HSE06's gap without the coupling, and without excitons, local fields or phonons", "program": "dft", "known_error": "In our tests it missed 15 measured gaps of compounds of Tl, Pb or Bi by 0.4 eV on average, mostly too low, and eight refractive indices were 4% too high."}, "notes": ["Each transition is smeared by 0.1 eV, which limits how well an onset is placed.", "The remaining notes are on the crystal's structure and ground state.", "Without spin–orbit coupling, the gap in r²SCAN of a compound of Pb, Bi or Po can be far wider than the real one, as it is in PbTe and Bi₂Te₃.", "With spin–orbit coupling a gap in r²SCAN is usually too narrow, so it needn't be nearer the real one than the gap without."], "caution": "Some of these results are doubtful; see the notes after them.", "values": {"refractive_index_at_long_wavelengths": 2.63, "electronic_permittivity": 6.91, "refractive_index_at_589_nm": 3.02, "refractive_index_at_589_nm_by_polarisation": {"across c": 3.01, "along c": 3.03}, "birefringence_at_long_wavelengths": 0.044, "birefringence_at_589_nm": 0.017, "abbe_number": null, "onset_of_direct_absorption_at_1_per_μm_eV": 2.39, "onset_above_band_gap_eV": 0.14, "onset_of_direct_absorption_at_10_per_μm_eV": 2.64, "direct_absorption_at_589_nm_per_μm": 0, "efficiency_of_an_ideal_solar_cell_0.5_μm_thick_by_direct_absorption_percent": 13.5}, "structure": {"cell": {"a": 7.091, "c": 19.706}, "sites": [["Li", "18f", 0.012, 0.3057, 0.1205], ["Bi", "6c", 0, 0, 0.3284], ["S", "18f", 0.0097, 0.3682, 0.913]], "relaxed_in": "r²SCAN", "starting_structure": "a calculated one from the Materials Project"}, "ground_state": {"method": "r²SCAN", "program": "dft", "energy_above_hull_meV_per_atom": 31, "magnetic_order": "none"}, "notes_on_the_results": {"notes": ["Those differ slightly, which adds to the error of any difference between the runs, and can by itself fail a check.", "Every transition is moved up by 0.33 eV, which without the coupling would make the least direct gap 3.18 eV, as in HSE06. The coupling narrows r²SCAN's least direct gap by 0.79 eV, to 2.05 eV, which the shift makes 2.39 eV. It narrows r²SCAN's band gap by 0.91 eV, and the same change turns the 3.16 eV in HSE06 into 2.25 eV.", "All polarisations reach 1 per μm together, at 2.39 eV.", "Up to 9 eV, the mean ε₂, smoothed by 0.1 eV, has peaks of 9.4 at 4.1 eV and 11 at 5.1 eV.", "The mean index rises by 0.5814 from 656 to 486 nm, for an Abbe number of 3.5, which doesn't count, since the crystal absorbs at or near those wavelengths.", "Sunlight (AM1.5G) offers 9.8 mA/cm² above the band gap of 2.25 eV, of which a film 500 nm thick on a mirror, with no reflection at its front, absorbs 7.6 by direct transitions. With only the radiative loss of a perfect absorber with that gap, a film's efficiency would be 13.5%.", "Without the coupling, by the same functional and shift, absorption would reach 1 per μm at 3.27 eV, which is 0.11 eV above its band gap of 3.16 eV; the spread between polarisations would be 0.17 eV; the index at 589 nm would be 2.76; the Abbe number would be 8.8; a film's efficiency would be 2.5%."]}, "run_times": {"this_property": ["r²SCAN single point (14 atoms, 50 k-points): 8 s on 4 vCPUs (Intel Xeon).", "HSE06 single point with band energies (14 atoms, 50 k-points, bands at 5 k-points): 15 s on 16 vCPUs (AMD EPYC).", "r²SCAN+SOC single point with band energies (14 atoms, 50 k-points, with a search for the band edges over many further k-points): 10 s on 16 vCPUs (Intel Xeon).", "r²SCAN+SOC single point with independent-particle optics (14 atoms, 81 k-points, 2,187-point k-mesh for the optics, 194 bands): 7.8 min on 16 vCPUs (Intel Xeon).", "r²SCAN single point with independent-particle optics (14 atoms, 81 k-points, 2,187-point k-mesh for the optics, 97 bands): 49 s on 16 vCPUs (Intel Xeon).", "r²SCAN single point with independent-particle optics (14 atoms, 4×4×4 k-mesh, 55 empty bands, k·p interpolation between the k-points): 5.6 min on 4 vCPUs (Intel Xeon 6975P-C).", "Together these used 2.8 vCPU-hours."]}}